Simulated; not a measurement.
{"formula": "Sr3ZnNb2O9", "space_group": "P-3m1", "property": "elastic stiffness", "method": {"name": "r²SCAN, from the stresses under strains of about 1% with the atoms relaxed, at 0 K", "program": "dft", "known_error": "In our tests of r²SCAN on semiconductors and insulators without moments, the bulk modulus was typically 6% from the measured one (167 crystals), and the shear modulus 4%, mostly too high (57)."}, "notes": ["The constants are the independent ones, in Voigt's notation, with x along a and y in the plane of a and b.", "The first three moduli are a polycrystal's, as Hill's means of Reuss's and Voigt's bounds, and they give the sound speeds and the Debye temperature. The hydrostatic bulk modulus is a single crystal's, in the limit of zero pressure. The minimum conductivity is Cahill's estimate of what vibrations alone would carry in the same solid fully disordered, at high temperature, and isn't the crystal's.", "An elastically stable crystal can still have unstable vibrations.", "The remaining notes are on the crystal's structure and ground state.", "In a wide-gap oxide of Ti, V, Nb, Ta, Mo or W, the gap in r²SCAN is typically 0 to 15% below the measured edge of absorption, by our tests."], "values": {"bulk_modulus_GPa": 157, "shear_modulus_GPa": 66.5, "young_modulus_GPa": 175, "poisson_ratio": 0.31, "elastically_stable": true, "elastic_constants_GPa": {"C11": 260, "C12": 110, "C13": 101, "C33": 274, "C44": 55.7, "C14": 15.8}, "density_g_per_cm3": 5.63, "hydrostatic_bulk_modulus_GPa": 157, "bulk_modulus_bounds_GPa": [157, 157], "shear_modulus_bounds_GPa": [63.8, 69.3], "universal_anisotropy_index": 0.43, "bulk_over_shear_modulus": 2.37, "young_moduli_along_x_y_z_GPa": [190, 190, 219], "linear_compressibilities_along_x_y_z_per_TPa": [2.14, 2.14, 2.07], "longitudinal_sound_speed_km_per_s": 6.61, "transverse_sound_speed_km_per_s": 3.44, "mean_sound_speed_km_per_s": 3.85, "debye_temperature_K": 488, "minimum_lattice_thermal_conductivity_W_per_m_K": 1.4}, "measured": ["Measured: density 5.667 g/cm³ (1:2 ordered hexagonal perovskite, theoretical density from lattice parameters)."], "structure": {"cell": {"a": 5.671, "c": 6.971}, "sites": [["Sr", "1a", 0, 0, 0], ["Sr", "2d", "1/3", "2/3", 0.3349], ["Zn", "1b", 0, 0, 0.5], ["Nb", "2d", "1/3", "2/3", 0.8208], ["O", "3e", 0.5, 0, 0], ["O", "6i", 0.1697, 0.8303, 0.6733]], "relaxed_in": "r²SCAN", "starting_structure": "a calculated one from the Materials Project"}, "ground_state": {"method": "r²SCAN", "program": "dft", "energy_above_hull_meV_per_atom": 0, "magnetic_order": "none"}, "run_times": {"this_property": ["r²SCAN relaxation in a fixed cell for the elastic constants, 5 runs (15 atoms, 5×5×5 k-mesh): from 11 s (3 steps) to 47 s (6 steps) on 4 vCPUs, summing to 2.8 min."]}}